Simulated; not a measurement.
{"formula": "NdGa", "space_group": "Cmcm", "property": "magnetic moments under pressure", "method": {"name": "r²SCAN, from cells of slightly less and more volume with the shape and atoms relaxed, at 0 K", "program": "our DFT code", "known_error": "In our tests of r²SCAN on three strongly magnetic metals, the net moment's fall with pressure was within 12% of the measured one in two of them, but three times too small in YFe₂, and in 29 crystals whose d ln m/d ln V was 1 or more, another meta-GGA found no magnetic order in half, and typically differed by a factor of two in the rest; none of those tests used our PAW files with 4f in the core."}, "notes": ["The remaining notes are on the crystal's structure and ground state.", "Nd is calculated as trivalent, with its 4f electrons held in the core, so their moment and levels are left out. Its PAW file is pslibrary's, regenerated with an added f projector that was set by agreement with VASP."], "caution": "Some of these results are doubtful; see the notes after them.", "values": {"log_moment_slope_with_log_volume": null, "hydrostatic_bulk_modulus_GPa": 59.7}, "structure": {"cell": {"a": 4.476, "b": 11.261, "c": 4.186}, "sites": [["Nd", "4c", 0, 0.1401, 0.25], ["Ga", "4c", 0, 0.4302, 0.25]], "relaxed_in": "r²SCAN", "starting_structure": "a measured one from the Crystallography Open Database"}, "ground_state": {"method": "r²SCAN", "program": "our DFT code", "energy_above_hull_meV_per_atom": 0, "magnetic_order_without_4f_moments": "ferromagnetic"}, "notes_on_the_results": {"notes": ["With 2% less and more volume (steps of 0.02 in ln V), and the shape and atoms relaxed, in the same magnetic order, the pressure changes by +1.24 and −1.15 GPa, which is a bulk modulus of 59.7 GPa. Each 1% of volume changes a by 0.33%, b by 0.37% and c by 0.30%.", "The integral of the spin density's size, which is 0.17 μB per atom, changes by −2.16% when squeezed and by +1.01% when stretched. Those make no single slope, as where the spin state changes. The squeezed side alone gives a d ln m/d ln V of 1.08 and the stretched side 0.51, and neither counts as a result.", "Its elastic constants didn't settle whether the structure is mechanically stable, and these results are for it with its symmetry kept.", "The remaining notes are on the crystal's structure and ground state.", "DFT often gives a metal weak moments, outside its 4f shells, that the real one lacks, so this one's may not be real. In the real crystal, ordered 4f spins can induce such weak moments, and set their order."]}, "run_times": {"this_property": ["Our DFT code, r²SCAN relaxation in a fixed cell, 6 runs (4 atoms, 2,048 k-points, spin-polarised): from 33 s (1 step) to 62 s (3 steps) on 16 vCPUs (AMD EPYC), summing to 4.5 min."]}}